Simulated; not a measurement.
{"material": "amorphous SiO₂/largely crystalline HfO₂ with an oxide layer of 50% Al and 50% Bi", "family": "dipole layers between amorphous silica and largely crystalline hafnia", "design": {"dopant": "Bi", "codopant": "Al", "share": 50}, "added_cations_1e14_per_cm2": {"Al": 3.63, "Bi": 3.63}, "method": "Learned potentials made this structure. NEP89 quenched the two films, and PET-MAD relaxed them, and then, with every mass set to 25 u, melted the middle of the stack at 5000 K, held it at 3200 K for 4.5 ps, cooled it to 1400 K in 9 ps and then to 100 K, and relaxed it. r²SCAN at 500 eV (PAW, Γ point, dipole correction) then relaxed it for up to 12 steps, towards 0.12 eV/Å. Atoms tagged 0 stayed where the potentials put them, and those tagged 2 moved as one body. The undoped stacks' and crystalline oxides' values were calculated beforehand in the DFT code, with the same PAW files. A threshold shift is the vacuum step of a blank, which is the same stack with a layer of HfO₂, less this stack's.", "check_against_measurements": "This method missed its check: for six elements, differences between mean shifts were 0.32 V off, where 0.25 was allowed and predicting no change gives 0.44. That supports a large change's direction, and not its size. The other quantities are unchecked. Measured with Al alone, in other stacks: +40 mV for each 10¹⁴/cm² (Suarez-Segovia et al., IEEE Electron Device Letters), and +0.12 V for 0.56 nm of its oxide (Zheng et al., IEEE Transactions on Electron Devices, 2022). No measured shift was compared for Bi.", "limits": "There is no silicon channel, gate metal or fixed charge, and the layer was put at the interface by hand. The potentials have no explicit long-range electrostatics. PET-MAD's energies favour large dipoles more than r²SCAN's do, so it probably exaggerates differences between layers. The slab's free faces can set its gap. The melt's height is fixed by an assumed volume for each oxide, which the added thickness mostly repeats.", "note": "This is one small glass. Its step scatters from glass to glass by 0.6 to 1.2 V, depending on the layer, so only the mean of many is a prediction. A state's shares are as the DFT code divides it among the atoms, and another division would give other shares.", "zero_of_the_shifts": "The blank only adds HfO₂ to HfO₂, which should shift nothing, yet its vacuum step lies 0.26 ± 0.05 V from that of the stack with no layer, for an unknown cause. So the zero of these shifts is unsure by about that much, and those from the blank were mostly more negative than the measured ones.", "threshold_shift_of_all_cells_V": {"mean": -0.333, "standard_error": 0.073, "cells": 126, "mean_from_the_stack_with_no_layer": -0.07}, "r2SCAN": {"vacuum_step_hafnia_less_silica_eV": -1.1, "slab_gap_eV": 4.087, "highest_filled_state_shares": {"O": 0.89, "Si": 0.03, "Hf": 0.01, "Al": 0.0, "Bi": 0.07}, "lowest_empty_state_shares": {"O": 0.4, "Si": 0.03, "Hf": 0.0, "Al": 0.0, "Bi": 0.57}, "threshold_shift_V": 0.149, "largest_force_left_eV_per_angstrom": 0.174, "dopants": {"Al": {"effective_coordination_number": 4.12, "oxygen_bond_angstrom": 1.793, "share_of_its_oxygens_on_Si": 0.56, "share_of_its_oxygens_on_Hf": 0.5}, "Bi": {"effective_coordination_number": 3.66, "oxygen_bond_angstrom": 2.231, "share_of_its_oxygens_on_Si": 0.62, "share_of_its_oxygens_on_Hf": 0.38}}, "Si_O_Si_bridges": 37, "oxygens_on_one_Si": 21, "O_O_bonds": 0}, "structure_from_the_learned_potentials": {"cell_angstrom": [10.5, 10.5, 29.0], "elements": "O O O O Si O O Si O O O Si O O Si O O Si O O O O O O O O O O Si O Si O Si O O Si O Si O O O O Si O Si O O Si O O Si Si Si O O Si O O O O O Si Si O Si Si O Si Si Si O O O O O O O O O O Hf Hf Hf Hf Hf O Hf O O Hf Hf O O O O O O O O Hf O O O Hf Hf O Hf O O Hf Hf O Hf O O Hf O O O O O O Hf O O Hf Hf Hf O O Hf Hf Hf O Hf O O O O O O O O O Al Bi O O O O Al Bi O Bi O O Al O Bi Al O O O O", "tags": "01000010101100001000110010110110011101110110101010101000111111100011011021212121222121112212122222112212122111122221211112211211211122221111122111111111111111111111", "positions_angstrom": [[1.927, 1.31, 7.63], [9.624, 9.423, 16.318], [3.949, 4.829, 5.858], [0.362, 1.265, 5.509], [1.901, 1.433, 5.997], [4.692, 8.739, 5.374], [6.335, 7.126, 16.235], [2.369, 4.428, 5.988], [2.855, 3.851, 10.164], [0.579, 6.617, 7.432], [1.044, 3.935, 12.009], [4.516, 10.182, 13.984], [9.398, 4.539, 7.209], [5.057, 4.369, 8.059], [8.849, 8.543, 6.054], [2.846, 0.21, 5.482], [0.498, 8.756, 12.27], [0.757, 1.27, 8.746], [10.086, 7.746, 5.333], [2.122, 8.178, 5.853], [0.182, 3.07, 17.05], [0.325, 4.076, 14.55], [7.41, 8.107, 5.421], [7.438, 3.297, 8.435], [5.306, 2.693, 9.852], [5.612, 6.641, 6.668], [4.389, 7.919, 9.43], [1.806, 7.233, 10.576], [5.364, 5.053, 6.628], [4.086, 6.963, 11.828], [4.391, 0.058, 11.092], [6.166, 9.104, 7.492], [8.04, 3.655, 6.958], [3.441, 1.383, 10.96], [0.359, 4.992, 9.56], [8.677, 8.055, 9.194], [9.86, 1.13, 7.941], [2.146, 0.7, 15.289], [7.505, 4.291, 13.277], [0.652, 2.498, 9.802], [2.357, 2.89, 5.435], [7.38, 7.771, 9.956], [1.449, 4.544, 13.507], [6.804, 4.389, 6.147], [4.032, 2.926, 10.809], [1.598, 4.3, 7.444], [5.177, 0.055, 12.497], [5.981, 8.136, 6.185], [7.167, 4.689, 15.967], [1.528, 5.65, 5.234], [7.63, 6.209, 16.401], [9.491, 1.085, 6.354], [6.153, 3.905, 9.212], [8.904, 10.156, 5.902], [3.611, 9.394, 7.68], [0.962, 7.053, 5.915], [4.62, 3.429, 12.166], [10.083, 8.171, 9.866], [9.706, 6.438, 11.768], [0.965, 10.489, 9.706], [6.697, 4.979, 10.27], [7.299, 3.614, 14.712], [3.351, 7.758, 10.686], [8.875, 8.168, 7.628], [4.966, 9.235, 8.571], [0.256, 5.11, 7.947], [3.184, 9.408, 11.176], [1.242, 3.885, 10.411], [3.306, 9.262, 6.081], [0.284, 7.508, 11.222], [5.254, 10.336, 9.732], [8.444, 2.309, 6.134], [2.608, 6.629, 23.704], [5.244, 0.362, 15.247], [2.604, 1.38, 23.707], [9.537, 0.316, 20.094], [6.106, 9.069, 23.763], [6.078, 0.282, 20.084], [4.353, 1.419, 21.753], [7.767, 0.311, 18.163], [9.606, 5.258, 22.233], [4.356, 2.672, 23.337], [0.857, 7.921, 23.335], [9.571, 4.26, 18.399], [7.855, 7.922, 23.334], [0.917, 8.08, 17.835], [9.501, 9.528, 18.276], [6.027, 8.043, 19.934], [7.855, 1.422, 21.752], [0.856, 2.671, 23.336], [0.898, 1.534, 19.673], [2.607, 9.069, 23.766], [3.037, 1.883, 16.022], [0.858, 4.143, 21.947], [0.852, 1.42, 21.751], [2.606, 3.82, 23.764], [9.605, 6.626, 23.705], [7.853, 6.671, 21.75], [5.682, 2.988, 14.83], [7.862, 1.652, 19.639], [6.104, 6.628, 23.705], [9.606, 3.817, 23.758], [2.499, 2.693, 19.001], [2.608, 0.008, 22.238], [7.884, 7.001, 19.698], [6.106, 1.379, 23.707], [6.106, 5.258, 22.234], [2.613, 8.078, 19.69], [6.003, 2.806, 19.898], [6.161, 4.195, 18.425], [4.319, 1.651, 19.506], [7.856, 9.394, 21.947], [6.106, 0.008, 22.237], [9.607, 9.066, 23.758], [6.107, 3.82, 23.762], [6.103, 9.472, 18.507], [4.354, 6.669, 21.748], [7.869, 3.126, 18.185], [2.66, 0.326, 20.078], [0.828, 0.181, 18.259], [4.368, 0.204, 18.111], [4.356, 4.142, 21.948], [4.356, 7.92, 23.335], [0.792, 5.366, 18.121], [9.806, 2.811, 19.738], [7.856, 2.672, 23.336], [4.287, 6.808, 19.655], [2.567, 9.517, 18.195], [4.356, 9.392, 21.948], [3.196, 6.67, 15.825], [3.591, 6.815, 13.819], [0.949, 6.809, 19.566], [9.608, 0.007, 22.235], [0.86, 9.394, 21.948], [2.606, 5.257, 22.235], [7.856, 4.144, 21.946], [2.655, 5.592, 20.123], [9.532, 5.505, 20.066], [6.143, 5.487, 20.077], [9.697, 8.016, 19.747], [1.698, 6.143, 13.387], [9.606, 1.375, 23.708], [0.855, 6.668, 21.75], [5.082, 5.6, 13.988], [4.57, 3.972, 13.76], [0.328, 7.903, 15.711], [2.966, 0.334, 13.881], [9.071, 6.602, 15.874], [4.974, 2.734, 17.593], [4.66, 5.597, 17.957], [4.657, 6.895, 16.69], [2.242, 3.941, 17.113], [2.855, 3.955, 14.13], [1.252, 0.13, 11.768], [7.855, 5.704, 18.04], [4.39, 8.609, 14.123], [10.188, 2.641, 15.324], [4.42, 8.209, 17.896], [7.436, 6.018, 11.943], [4.835, 1.858, 16.044], [8.452, 2.57, 15.109], [0.687, 1.245, 14.911], [7.774, 8.341, 18.171], [2.245, 9.837, 16.176]]}, "structure_after_r2SCAN": {"cell_angstrom": [10.5, 10.5, 29.0], "elements": "O O O O Si O O Si O O O Si O O Si O O Si O O O O O O O O O O Si O Si O Si O O Si O Si O O O O Si O Si O O Si O O Si Si Si O O Si O O O O O Si Si O Si Si O Si Si Si O O O O O O O O O O Hf Hf Hf Hf Hf O Hf O O Hf Hf O O O O O O O O Hf O O O Hf Hf O Hf O O Hf Hf O Hf O O Hf O O O O O O Hf O O Hf Hf Hf O O Hf Hf Hf O Hf O O O O O O O O O Al Bi O O O O Al Bi O Bi O O Al O Bi Al O O O O", "tags": "01000010101100001000110010110110011101110110101010101000111111100011011021212121222121112212122222112212122111122221211112211211211122221111122111111111111111111111", "positions_angstrom": [[1.927, 1.31, 7.63], [9.739, 9.878, 15.965], [3.949, 4.829, 5.858], [0.362, 1.265, 5.509], [1.901, 1.433, 5.997], [4.692, 8.739, 5.374], [6.443, 7.544, 15.867], [2.369, 4.428, 5.988], [2.88, 3.848, 10.271], [0.579, 6.617, 7.432], [1.015, 4.037, 12.029], [4.562, 10.187, 13.948], [9.398, 4.539, 7.209], [5.057, 4.369, 8.059], [8.849, 8.543, 6.054], [2.846, 0.21, 5.482], [0.463, 8.812, 12.257], [0.757, 1.27, 8.746], [10.086, 7.746, 5.333], [2.122, 8.178, 5.853], [0.382, 3.342, 17.054], [0.626, 4.394, 14.671], [7.41, 8.107, 5.421], [7.438, 3.297, 8.435], [5.312, 2.704, 9.861], [5.612, 6.641, 6.668], [4.372, 7.907, 9.382], [1.768, 7.255, 10.522], [5.364, 5.053, 6.628], [4.085, 7.032, 11.746], [4.388, 0.004, 11.068], [6.166, 9.104, 7.492], [8.04, 3.655, 6.958], [3.443, 1.325, 10.902], [0.378, 4.975, 9.557], [8.66, 8.086, 9.192], [9.86, 1.13, 7.941], [2.304, 1.056, 15.005], [7.677, 4.317, 13.115], [0.7, 2.481, 9.841], [2.357, 2.89, 5.435], [7.34, 7.817, 9.919], [1.493, 4.838, 13.388], [6.804, 4.389, 6.147], [4.05, 2.858, 10.838], [1.598, 4.3, 7.444], [5.227, -0.134, 12.432], [5.981, 8.136, 6.185], [7.271, 5.079, 15.701], [1.528, 5.65, 5.234], [7.736, 6.63, 16.041], [9.491, 1.085, 6.354], [6.154, 3.916, 9.213], [8.904, 10.156, 5.902], [3.611, 9.394, 7.68], [0.962, 7.053, 5.915], [4.621, 3.141, 12.268], [10.054, 8.215, 9.877], [9.684, 6.456, 11.724], [0.948, 10.472, 9.677], [6.658, 4.991, 10.282], [7.455, 3.82, 14.623], [3.302, 7.789, 10.605], [8.875, 8.168, 7.628], [4.966, 9.235, 8.571], [0.256, 5.11, 7.947], [3.14, 9.406, 11.118], [1.256, 3.894, 10.428], [3.306, 9.262, 6.081], [0.268, 7.535, 11.227], [5.27, 10.323, 9.722], [8.444, 2.309, 6.134], [2.738, 7.189, 23.331], [5.315, 0.496, 15.114], [2.734, 1.94, 23.334], [9.642, 0.858, 19.709], [6.236, 9.629, 23.389], [6.192, 0.818, 19.704], [4.483, 1.979, 21.379], [7.875, 0.852, 17.782], [9.736, 5.818, 21.859], [4.486, 3.232, 22.963], [0.987, 8.481, 22.961], [9.694, 4.744, 18.12], [7.985, 8.482, 22.961], [1.038, 8.599, 17.538], [9.62, 10.052, 17.935], [6.132, 8.603, 19.552], [7.985, 1.982, 21.378], [0.986, 3.231, 22.962], [1.003, 2.151, 19.246], [2.736, 9.63, 23.393], [3.214, 2.279, 15.592], [0.987, 4.703, 21.573], [0.982, 1.98, 21.377], [2.736, 4.38, 23.391], [9.734, 7.186, 23.331], [7.983, 7.231, 21.376], [5.897, 3.139, 14.785], [7.972, 2.178, 19.291], [6.234, 7.188, 23.331], [9.736, 4.377, 23.384], [2.658, 3.285, 18.781], [2.738, 0.568, 21.864], [7.984, 7.542, 19.326], [6.236, 1.939, 23.334], [6.236, 5.818, 21.86], [2.738, 8.609, 19.385], [6.133, 3.366, 19.581], [6.275, 4.73, 18.081], [4.435, 2.253, 19.185], [7.985, 9.954, 21.573], [6.236, 0.568, 21.864], [9.736, 9.626, 23.384], [6.236, 4.38, 23.388], [6.234, 10.021, 18.117], [4.484, 7.229, 21.374], [7.993, 3.655, 17.874], [2.806, 0.862, 19.675], [0.936, 0.702, 17.919], [4.554, 0.873, 17.64], [4.486, 4.702, 21.574], [4.485, 8.48, 22.961], [0.889, 5.884, 17.708], [9.873, 3.371, 19.53], [7.986, 3.232, 22.962], [4.417, 7.363, 19.292], [2.66, 10.04, 17.929], [4.486, 9.952, 21.574], [3.242, 6.726, 15.704], [3.652, 6.75, 13.666], [1.06, 7.327, 19.207], [9.737, 0.568, 21.862], [0.99, 9.954, 21.575], [2.736, 5.817, 21.861], [7.985, 4.704, 21.572], [2.775, 6.129, 19.728], [9.686, 6.058, 19.701], [6.304, 6.043, 19.724], [9.798, 8.558, 19.393], [1.634, 6.437, 13.195], [9.736, 1.936, 23.334], [0.985, 7.229, 21.377], [5.33, 5.699, 13.699], [4.776, 4.052, 13.671], [0.403, 8.326, 15.386], [3.064, 0.428, 13.658], [9.149, 7.028, 15.437], [5.009, 3.316, 17.314], [4.845, 6.193, 17.639], [4.737, 7.479, 16.294], [2.424, 4.595, 16.79], [3.061, 4.555, 13.862], [1.222, 0.175, 11.718], [8.013, 6.227, 17.682], [4.372, 8.613, 14.304], [10.394, 2.919, 15.327], [4.502, 8.783, 17.512], [7.408, 6.092, 11.924], [4.921, 1.993, 16.028], [8.67, 2.9, 15.124], [0.84, 1.599, 14.647], [7.878, 8.872, 17.8], [2.376, 10.238, 15.941]]}, "run_times": ["melt and quench of 2 cells with the learned potential PET-MAD, 64 runs (164 atoms): 3,528 to 5,524 s each on 4 vCPUs (AMD EPYC).", "r²SCAN relaxation, 128 runs (164 atoms): 132 to 892 s each on 16 vCPUs (AMD EPYC, Intel Xeon).", "HSE06 single point, 4 runs (164 atoms): 434 to 742 s each on 16 vCPUs (AMD EPYC, Intel Xeon)."]}